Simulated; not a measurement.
{"series": "Ions by the loss of I from BIₙ, in the gas", "what_changes": "the number of I ligands, n", "about": "These values are gathered from the members' own records, and the series may have further members that aren't given here. A pair of members is compared in the methods that have both. The methods disagree on it if two put it in opposite orders, each by more than any stated margin, and it's otherwise too close to tell if one is within that margin. Signs are counted likewise. A percentage is null where the mean size is within the margin. Agreement between methods doesn't show that they're right.", "quantities": [{"quantity": "the threshold at 0 K of dissociative attachment, with the electron on what is lost, in eV", "methods_and_checks": ["A threshold is the least energy that an electron has to bring for the parts at rest, with no barrier or resonance calculated, and a negative one means that the step gives out energy. Single points in PySCF, in a triple-zeta basis with diffuse functions (quadruple zeta for CCSD(T)), on ωB97X-D3(BJ) structures, with a shared spin–orbit shift and, unless the value is vertical, zero-point energy. A member may never have been made. Each ion has the lowest form that any start reached. Other isomers weren't searched for, and may lie lower. Thresholds of attachment aren't checked against measurements."], "members": [{"member": "e⁻ + BI → B + I⁻", "ωB97M-V": 0.43, "PBE0-D3(BJ)": 0.51, "r²SCAN-D4": 0.47, "B2GP-PLYP-D3(BJ)": 0.4, "CCSD(T)": 0.41}, {"member": "e⁻ + BI2 → BI + I⁻", "ωB97M-V": -0.94, "PBE0-D3(BJ)": -0.5, "r²SCAN-D4": -0.46, "B2GP-PLYP-D3(BJ)": -0.66, "CCSD(T)": -0.96}], "agreement": {"margin": 0.05, "all methods": {"on_each_member's_sign": {"agree": 2, "disagree": 0}, "on_each_pair's_order": {"agree": 1, "disagree": 0}}, "PBE0-D3(BJ) against ωB97M-V": {"on_each_member's_sign": {"agree": 2, "disagree": 0}, "on_each_pair's_order": {"agree": 1, "disagree": 0}, "mean_difference": 0.26, "mean_absolute_difference_as_percent_of_the_mean_size": 38.0, "mean_absolute_difference_in_changes_between_members_as_percent_of_their_mean_size": 26.3}, "r²SCAN-D4 against ωB97M-V": {"on_each_member's_sign": {"agree": 2, "disagree": 0}, "on_each_pair's_order": {"agree": 1, "disagree": 0}, "mean_difference": 0.26, "mean_absolute_difference_as_percent_of_the_mean_size": 38.0, "mean_absolute_difference_in_changes_between_members_as_percent_of_their_mean_size": 32.1}, "B2GP-PLYP-D3(BJ) against ωB97M-V": {"on_each_member's_sign": {"agree": 2, "disagree": 0}, "on_each_pair's_order": {"agree": 1, "disagree": 0}, "mean_difference": 0.125, "mean_absolute_difference_as_percent_of_the_mean_size": 22.6, "mean_absolute_difference_in_changes_between_members_as_percent_of_their_mean_size": 22.6}, "CCSD(T) against ωB97M-V": {"on_each_member's_sign": {"agree": 2, "disagree": 0}, "on_each_pair's_order": {"agree": 1, "disagree": 0}, "mean_difference": -0.02, "mean_absolute_difference_as_percent_of_the_mean_size": 2.9, "mean_absolute_difference_in_changes_between_members_as_percent_of_their_mean_size": 0.0}}}, {"quantity": "the threshold at 0 K of dissociative ionisation, in eV", "methods_and_checks": ["A threshold is the least energy that an electron has to bring for the parts at rest, with no barrier or resonance calculated, and a negative one means that the step gives out energy. Single points in PySCF, in a triple-zeta basis with diffuse functions (quadruple zeta for CCSD(T)), on ωB97X-D3(BJ) structures, with a shared spin–orbit shift and, unless the value is vertical, zero-point energy. A member may never have been made. Each ion has the lowest form that any start reached. Other isomers weren't searched for, and may lie lower. The check that follows covers only the members that are marked as within it. On 16 measured thresholds of dissociative ionisation (of halomethanes, three hydrides and three carbonyls), ωB97M-V is off by a mean of 0.25 eV (2.1%), which passes the limit of 3% that was set beforehand, as do its trends."], "members": [{"member": "e⁻ + BI → B⁺ + I + 2 e⁻", "ωB97M-V": 11.6, "PBE0-D3(BJ)": 12.12, "r²SCAN-D4": 12.24, "B2GP-PLYP-D3(BJ)": 11.77, "CCSD(T)": 11.59}, {"member": "e⁻ + BI2 → BI⁺ + I + 2 e⁻", "ωB97M-V": 11.26, "PBE0-D3(BJ)": 11.52, "r²SCAN-D4": 11.45, "B2GP-PLYP-D3(BJ)": 11.29, "CCSD(T)": 11.23}], "agreement": {"margin": 0.05, "all methods": {"on_each_member's_sign": {"agree": 2, "disagree": 0}, "on_each_pair's_order": {"agree": 1, "disagree": 0}}, "PBE0-D3(BJ) against ωB97M-V": {"on_each_member's_sign": {"agree": 2, "disagree": 0}, "on_each_pair's_order": {"agree": 1, "disagree": 0}, "mean_difference": 0.39, "mean_absolute_difference_as_percent_of_the_mean_size": 3.4, "mean_absolute_difference_in_changes_between_members_as_percent_of_their_mean_size": 76.5}, "r²SCAN-D4 against ωB97M-V": {"on_each_member's_sign": {"agree": 2, "disagree": 0}, "on_each_pair's_order": {"agree": 1, "disagree": 0}, "mean_difference": 0.415, "mean_absolute_difference_as_percent_of_the_mean_size": 3.6, "mean_absolute_difference_in_changes_between_members_as_percent_of_their_mean_size": 132.4}, "B2GP-PLYP-D3(BJ) against ωB97M-V": {"on_each_member's_sign": {"agree": 2, "disagree": 0}, "on_each_pair's_order": {"agree": 1, "disagree": 0}, "mean_difference": 0.1, "mean_absolute_difference_as_percent_of_the_mean_size": 0.9, "mean_absolute_difference_in_changes_between_members_as_percent_of_their_mean_size": 41.2}, "CCSD(T) against ωB97M-V": {"on_each_member's_sign": {"agree": 2, "disagree": 0}, "on_each_pair's_order": {"agree": 1, "disagree": 0}, "mean_difference": -0.02, "mean_absolute_difference_as_percent_of_the_mean_size": 0.2, "mean_absolute_difference_in_changes_between_members_as_percent_of_their_mean_size": 5.9}}}, {"quantity": "the threshold at 0 K of dissociative attachment, with the electron on what remains, in eV", "methods_and_checks": ["A threshold is the least energy that an electron has to bring for the parts at rest, with no barrier or resonance calculated, and a negative one means that the step gives out energy. Single points in PySCF, in a triple-zeta basis with diffuse functions (quadruple zeta for CCSD(T)), on ωB97X-D3(BJ) structures, with a shared spin–orbit shift and, unless the value is vertical, zero-point energy. A member may never have been made. Each ion has the lowest form that any start reached. Other isomers weren't searched for, and may lie lower. Thresholds of attachment aren't checked against measurements."], "members": [{"member": "e⁻ + BI → B⁻ + I", "ωB97M-V": 3.03, "PBE0-D3(BJ)": 3.02, "r²SCAN-D4": 2.9, "B2GP-PLYP-D3(BJ)": 3.09, "CCSD(T)": 3.1}, {"member": "e⁻ + BI2 → BI⁻ + I", "ωB97M-V": 1.44, "PBE0-D3(BJ)": 1.74, "r²SCAN-D4": 1.75, "B2GP-PLYP-D3(BJ)": 1.66, "CCSD(T)": 1.43}], "agreement": {"margin": 0.05, "all methods": {"on_each_member's_sign": {"agree": 2, "disagree": 0}, "on_each_pair's_order": {"agree": 1, "disagree": 0}}, "PBE0-D3(BJ) against ωB97M-V": {"on_each_member's_sign": {"agree": 2, "disagree": 0}, "on_each_pair's_order": {"agree": 1, "disagree": 0}, "mean_difference": 0.145, "mean_absolute_difference_as_percent_of_the_mean_size": 6.9, "mean_absolute_difference_in_changes_between_members_as_percent_of_their_mean_size": 19.5}, "r²SCAN-D4 against ωB97M-V": {"on_each_member's_sign": {"agree": 2, "disagree": 0}, "on_each_pair's_order": {"agree": 1, "disagree": 0}, "mean_difference": 0.09, "mean_absolute_difference_as_percent_of_the_mean_size": 9.8, "mean_absolute_difference_in_changes_between_members_as_percent_of_their_mean_size": 27.7}, "B2GP-PLYP-D3(BJ) against ωB97M-V": {"on_each_member's_sign": {"agree": 2, "disagree": 0}, "on_each_pair's_order": {"agree": 1, "disagree": 0}, "mean_difference": 0.14, "mean_absolute_difference_as_percent_of_the_mean_size": 6.3, "mean_absolute_difference_in_changes_between_members_as_percent_of_their_mean_size": 10.1}, "CCSD(T) against ωB97M-V": {"on_each_member's_sign": {"agree": 2, "disagree": 0}, "on_each_pair's_order": {"agree": 1, "disagree": 0}, "mean_difference": 0.03, "mean_absolute_difference_as_percent_of_the_mean_size": 1.8, "mean_absolute_difference_in_changes_between_members_as_percent_of_their_mean_size": 5.0}}}]}